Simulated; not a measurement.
{"material": "amorphous Bi₆₉La₂₂Ti₉ oxide", "family": "optical oxide films and glasses", "design": {"base": "Bi", "second": "Ti", "second_percent": 9, "third": "La", "third_percent": 22, "fourth": null, "fourth_percent": 0}, "nominal_atomic_percent": {"Bi": 27.11, "La": 8.64, "O": 60.71, "Ti": 3.54}, "method": "One cell of this glass, which learned potentials quenched from the melt and DFT then relaxed. One cell's values scatter about the glass's. Springs kept the hot anions from pairing. So fast a quench leaves more disorder than a real glass has, and the composition may really crystallise or unmix. VASP then calculated the cells in r²SCAN+rVV10 at one k-point, without spin. A cell counts as relaxed if no force is over 0.15 eV/Å. A learned potential proposes how the ions follow a strain or a field, and directions in which it slides are pinned. That can leave one cell's modulus a fifth too high. The moduli are Voigt's averages, an upper bound. Neighbours are counted within 1.32 times the cation's usual distance to its three nearest anions, and their means are over the cations. The mean bond length averages each kind of bond's median. The formation energy is from the elements' crystals and molecules, whose runs had their own cutoff and k-meshes, with no correction. The electrons' responses are plain r²SCAN's. The spectrum is of independent electrons on a finer mesh, with the empty bands raised by HSE06's shift. Tauc's line is fitted where α is 30,000 to 200,000 per cm, and no gap is given where it ends well below the cells' lowest transitions. The index is at 633 nm, from ε∞ in a finite field, with that spectrum's dispersion.", "check_against_measurements": {"summary": "Against measurements on dense films and bulk glasses of oxides and oxynitrides, this method's mean error, and its root-mean-square error in a change, were: density 1% low and 5% (45 cases); Young's modulus 18% low and 21% (29 cases); index 1% high and 3% (34 cases); dielectric constant κ 3% low and 37% (76 cases); Tauc gap 13% low and 23% (31 cases, and 1 with no value). Over amorphous materials of all sorts, they were 1% high and 2% for 50 bond lengths, and 1% high and 13% for 53 coordination numbers. No formation energy or thermal conductivity was compared.", "properties": {"density": {"bar": "met", "least_change_taken_as_resolved": "12%"}, "Young's modulus": {"bar": "missed, with an error in a change of 21% (23% among films), against a bar of 11% and 64% for predicting no change", "least_change_taken_as_resolved": "26%"}, "refractive index": {"bar": "missed, with an error in a change of 4.1% among films, against a bar of 3.5% and 19% for predicting no change", "least_change_taken_as_resolved": "7%"}, "dielectric constant κ": {"bar": "missed, with an error in a change of 37% (45% among films), against a bar of 15% and 90% for predicting no change", "least_change_taken_as_resolved": "57%"}, "Tauc gap": {"bar": "missed, with an error in a change of 23%, against a bar of 9% and 39% for predicting no change", "least_change_taken_as_resolved": "26%"}, "mean bond length": {"bar": "missed, with an error in a change of 2.7% among films, against a bar of 2% and 22% for predicting no change", "least_change_taken_as_resolved": "4%"}, "mean coordination number": {"bar": "missed, with an error in a change of 13% (15% among films), against a bar of 10% and 69% for predicting no change", "least_change_taken_as_resolved": "17%"}}}, "atoms_in_the_cell": {"Bi": 28, "La": 8, "O": 62, "Ti": 4}, "density_g_per_cm3": 7.859, "youngs_modulus_gpa": 59.501, "mean_coordination": 5.25, "mean_bond_length_angstrom": 2.287, "formation_energy_ev_per_atom": -2.015, "bulk_modulus_gpa": 45.248, "shear_modulus_gpa": 23.228, "failures": [], "structure_from_the_learned_potential": {"cubic_cell_side_angstrom": 12.079, "positions_angstrom": {"Bi": [[0.137, 6.685, 1.614], [7.296, 11.449, 3.507], [9.771, 10.215, 1.111], [6.181, 0.776, 10.134], [9.801, 0.695, 9.746], [4.673, 0.236, 0.858], [3.216, 10.197, 8.394], [9.603, 5.522, 7.286], [2.043, 3.251, 1.867], [10.934, 4.098, 4.104], [8.877, 7.347, 2.953], [6.271, 8.957, 11.816], [11.864, 10.342, 7.995], [2.858, 5.136, 5.082], [11.631, 4.257, 10.882], [1.969, 1.284, 10.152], [8.224, 3.38, 2.067], [4.115, 6.614, 2.238], [2.164, 10.083, 1.958], [8.279, 4.162, 10.244], [11.385, 1.446, 1.191], [0.484, 8.694, 4.674], [6.523, 5.91, 4.986], [1.152, 6.915, 7.596], [4.947, 3.86, 11.7], [5.036, 7.019, 8.361], [5.862, 3.575, 7.701], [11.739, 2.629, 7.598]], "La": [[2.451, 7.364, 10.988], [4.556, 8.951, 4.684], [4.88, 2.218, 4.117], [10.39, 7.837, 10.481], [9.02, 9.397, 5.578], [8.801, 2.05, 5.896], [6.098, 11.58, 6.701], [0.702, 0.347, 4.844]], "O": [[3.892, 1.922, 1.98], [11.603, 2.249, 9.907], [6.236, 11.037, 11.594], [6.857, 4.674, 11.832], [3.999, 5.512, 10.545], [10.306, 0.937, 7.713], [4.436, 4.65, 3.821], [2.363, 3.06, 8.112], [5.455, 0.008, 4.508], [5.152, 2.984, 9.656], [7.246, 2.656, 3.842], [1.06, 11.128, 9.691], [4.638, 8.469, 10.732], [4.458, 9.869, 6.764], [6.736, 9.752, 4.541], [3.916, 8.823, 2.157], [9.15, 5.171, 2.74], [8.279, 11.84, 5.324], [11.367, 10.27, 5.567], [0.766, 8.558, 2.452], [11.718, 10.981, 1.299], [7.148, 9.46, 7.372], [0.174, 8.237, 8.887], [8.101, 1.906, 10.177], [9.703, 9.086, 8.139], [1.528, 5.636, 9.262], [5.149, 7.044, 6.173], [3.907, 0.376, 7.759], [5.918, 7.164, 3.455], [1.12, 0.889, 7.11], [9.703, 3.754, 11.705], [1.535, 4.252, 3.706], [1.619, 9.868, 7.067], [2.738, 1.395, 5.111], [8.064, 11.466, 9.045], [3.759, 0.465, 11.094], [4.084, 5.161, 7.956], [0.897, 0.554, 11.889], [0.061, 3.453, 0.815], [9.134, 9.987, 3.153], [2.416, 3.355, 10.832], [10.123, 8.166, 0.912], [4.401, 2.881, 6.396], [8.179, 7.22, 5.103], [6.821, 1.738, 7.206], [1.868, 10.332, 4.109], [3.14, 7.864, 8.531], [9.939, 5.71, 9.689], [2.175, 6.315, 1.119], [10.87, 10.2, 10.861], [11.252, 2.276, 5.356], [10.64, 7.685, 4.081], [0.835, 1.563, 2.619], [6.022, 1.647, 0.028], [9.553, 3.522, 7.932], [0.068, 6.737, 11.602], [1.554, 9.428, 11.865], [7.803, 8.617, 10.324], [11.648, 5.528, 6.938], [9.295, 4.363, 5.416], [10.005, 2.503, 2.891], [2.972, 6.992, 4.033]], "Ti": [[2.891, 4.401, 9.328], [2.906, 1.629, 6.932], [0.427, 10.778, 11.421], [8.133, 9.667, 8.807]]}}, "structure_relaxed_by_dft": {"cubic_cell_side_angstrom": 11.984, "positions_angstrom": {"Bi": [[0.094, 6.586, 1.63], [7.276, 11.252, 3.467], [9.707, 10.117, 1.109], [5.8, 0.722, 10.092], [9.397, 0.986, 9.647], [4.716, 0.271, 1.041], [3.193, 10.133, 8.393], [9.585, 5.552, 7.094], [2.036, 3.236, 1.854], [10.944, 3.974, 3.926], [8.826, 7.216, 2.919], [6.22, 8.855, 11.815], [11.771, 10.403, 7.919], [2.885, 5.084, 5.21], [11.562, 4.2, 10.742], [1.908, 1.345, 10.057], [8.182, 3.272, 1.885], [4.097, 6.493, 2.282], [2.177, 9.999, 1.892], [8.147, 4.293, 9.994], [11.247, 1.435, 1.148], [0.551, 8.555, 4.625], [6.426, 5.851, 5.014], [1.2, 6.966, 7.559], [4.905, 3.825, 11.701], [5.066, 6.997, 8.398], [5.756, 3.477, 7.71], [11.657, 2.606, 7.503]], "La": [[2.426, 7.282, 10.957], [4.471, 8.933, 4.649], [4.937, 2.184, 4.248], [10.366, 7.809, 10.407], [8.986, 9.249, 5.594], [8.743, 2.054, 5.716], [6.131, 11.43, 6.648], [0.732, 0.287, 4.745]], "O": [[3.932, 2.02, 2.085], [11.718, 2.119, 9.761], [6.201, 10.942, 11.631], [6.834, 4.626, 11.825], [4.025, 5.493, 10.503], [10.107, 1.003, 7.647], [4.512, 4.675, 3.939], [2.221, 3.07, 8.086], [5.381, 11.885, 4.365], [4.811, 2.899, 9.611], [7.191, 2.666, 3.686], [1.088, 11.072, 9.624], [4.673, 8.45, 10.542], [4.424, 9.846, 6.724], [6.707, 9.646, 4.681], [3.94, 8.712, 2.013], [9.223, 5.02, 2.524], [8.297, 11.718, 5.265], [11.317, 10.168, 5.461], [0.771, 8.49, 2.42], [11.645, 10.929, 1.377], [7.069, 9.267, 7.44], [0.206, 8.274, 8.87], [7.561, 2.128, 9.552], [9.67, 9.087, 8.083], [1.55, 5.654, 9.233], [5.065, 7.025, 6.173], [3.94, 0.462, 7.757], [5.932, 7.118, 3.436], [1.059, 0.86, 7.089], [9.572, 3.313, 11.2], [1.639, 4.11, 3.786], [1.623, 9.797, 7.011], [2.764, 1.263, 5.12], [7.895, 11.435, 8.884], [3.749, 0.474, 11.178], [4.072, 5.139, 7.932], [0.935, 0.566, 11.837], [11.912, 3.516, 0.857], [9.012, 9.673, 3.141], [2.279, 3.419, 10.823], [10.138, 8.072, 0.903], [4.165, 3.022, 6.359], [8.191, 7.108, 5.073], [6.543, 1.796, 6.582], [2.008, 10.17, 4.083], [3.145, 7.847, 8.51], [9.888, 5.702, 9.675], [2.164, 6.196, 1.151], [10.713, 10.286, 10.808], [11.215, 2.186, 5.254], [10.646, 7.472, 4.026], [0.813, 1.549, 2.588], [6.045, 1.655, 0.057], [9.313, 3.588, 7.889], [0.075, 6.589, 11.503], [1.471, 9.339, 11.769], [7.853, 8.612, 10.368], [11.651, 5.487, 6.877], [9.338, 4.356, 5.291], [9.907, 2.316, 2.872], [2.944, 6.959, 4.051]], "Ti": [[2.881, 4.372, 9.292], [2.861, 1.626, 6.91], [0.406, 10.759, 11.334], [8.099, 9.622, 8.806]]}}, "run_times": ["melt and quench on the learned potential PET-MAD-S 1.6 (with VASP's single points, to correct its pressure), 6 runs (97 to 102 atoms): 4,277 to 9,074 s each on 4 vCPUs (AMD EPYC, Intel Xeon).", "r²SCAN+rVV10 relaxation in VASP, 6 runs (97 to 102 atoms): 1,356 to 6,136 s each on 16 vCPUs (AMD EPYC, Intel Xeon).", "r²SCAN response to a field in VASP, 4 runs (97 to 99 atoms): 1,963 to 3,216 s each on 16 vCPUs (AMD EPYC, Intel Xeon).", "r²SCAN response to a field in VASP (again, by damped steps, as the Born charges had missed their sum rule), 3 runs (97 to 99 atoms): 1,887 to 2,753 s each on 16 vCPUs (AMD EPYC, Intel Xeon).", "r²SCAN+rVV10 force constants in VASP, 3 runs (97 to 99 atoms): 1,021 to 1,391 s each on 16 vCPUs (AMD EPYC, Intel Xeon).", "r²SCAN+rVV10 elastic constants in VASP, 6 runs (97 to 102 atoms): 1,149 to 2,688 s each on 16 vCPUs (AMD EPYC, Intel Xeon).", "HSE06 levels in VASP, 4 runs (97 to 99 atoms): 295 to 375 s each on 16 vCPUs (Intel Xeon).", "r²SCAN optical spectrum in VASP, 4 runs (97 to 99 atoms): 868 to 1,321 s each on 16 vCPUs (AMD EPYC, Intel Xeon).", "r²SCAN response to a field in VASP (again, by damped steps, as the Born charges had missed their sum rule), with no result: 3,074 s on 16 vCPUs (AMD EPYC)."]}